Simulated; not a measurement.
{"formula": "KUBr6", "space_group": "Cc", "property": "electric field gradients and quadrupole couplings", "method": {"name": "r²SCAN+rVV10", "program": "dft", "known_error": "In our tests on 74 crystals, none a known magnet or with a U, 83 quadrupole couplings lay typically 10% from the measured ones, but small ones can be far off, and in four salts with nearly degenerate d orbitals Fe's Mössbauer splittings were mostly 1.6 to 3 times too large."}, "notes": ["The gradients are for atoms at rest. Vzz is the tensor's principal value of largest size. A coupling is the size of eQVzz/h, for the isotope's tabulated quadrupole moment Q (Stone, IAEA, INDC(NDS)-0833, 2021). A site's number counts its element's sites in the structure's order.", "Spin–orbit coupling is left out, which can move the gradients at and beside U. In our tests it moved some heavy elements' by next to nothing, and Bi's in Bi₂Se₃ by over half.", "The gradients are those of the magnetic state, whose order, uneven filling of the orbitals or slight distortion can give a site a gradient or an asymmetry that the structure's symmetry forbids. Where it makes a site's atoms differ, the largest is given. An NQR line leaves out the hyperfine field of that order, which would split it.", "The remaining notes are on the crystal's structure and ground state.", "A partly filled 5f shell has several states in r²SCAN, and a calculation can end in one that is up to 0.1 eV per atom above the lowest, with another gap and another ranking of the magnetic orders.", "The ground state's moments on uranium are the spins alone, without the orbital moments that spin–orbit coupling brings. The real moments on uranium, and their order, may be quite different, or they may vanish.", "r²SCAN puts the filled 5f levels of uranium too high and the empty ones too low, so the real gap may be much wider than r²SCAN's, as it was by 1.5 to 2 eV in our tests of three dioxides.", "With spin–orbit coupling a gap in r²SCAN+rVV10 is usually too narrow, so it needn't be nearer the real one than the gap without.", "r²SCAN+rVV10 can choose the wrong magnetic order, or give one to a crystal that really has none."], "caution": "The crystal's structure or ground state is in some doubt; see the notes after the results.", "values": {"sites": {"K": {"Vzz_1e21_V_per_m2": 0.67, "asymmetry": 0.28, "isotope": "39K", "quadrupole_coupling_size_MHz": 0.97, "highest_NQR_line_MHz": 0.491}, "U": {"Vzz_1e21_V_per_m2": null}, "Br1": {"Vzz_1e21_V_per_m2": 10.9, "asymmetry": 0.6, "Vzz_axis": "towards a neighbouring U", "isotope": "79Br", "quadrupole_coupling_size_MHz": 81.4, "highest_NQR_line_MHz": 43.1}, "Br2": {"Vzz_1e21_V_per_m2": 10.6, "asymmetry": 0.59, "Vzz_axis": "towards a neighbouring U", "isotope": "79Br", "quadrupole_coupling_size_MHz": 79.2, "highest_NQR_line_MHz": 41.8}, "Br3": {"Vzz_1e21_V_per_m2": 10.7, "asymmetry": 0.53, "Vzz_axis": "towards a neighbouring U", "isotope": "79Br", "quadrupole_coupling_size_MHz": 79.9, "highest_NQR_line_MHz": 41.8}, "Br4": {"Vzz_1e21_V_per_m2": 11.0, "asymmetry": 0.52, "Vzz_axis": "towards a neighbouring U", "isotope": "79Br", "quadrupole_coupling_size_MHz": 82.0, "highest_NQR_line_MHz": 42.8}, "Br5": {"Vzz_1e21_V_per_m2": 10.3, "asymmetry": 0.38, "Vzz_axis": "towards a neighbouring U", "isotope": "79Br", "quadrupole_coupling_size_MHz": 76.8, "highest_NQR_line_MHz": 39.3}, "Br6": {"Vzz_1e21_V_per_m2": 10.2, "asymmetry": 0.37, "Vzz_axis": "towards a neighbouring U", "isotope": "79Br", "quadrupole_coupling_size_MHz": 76.1, "highest_NQR_line_MHz": 38.9}}}, "structure": {"cell": {"a": 7.504, "b": 12.882, "c": 12.673, "beta": 103.12}, "sites": [["K", "4a", 0, 0.0931, 0], ["U", "4a", 0.0315, 0.4266, 0.0923], ["Br", "4a", 0.0587, 0.4023, 0.4754], ["Br", "4a", 0.2025, 0.3166, 0.9632], ["Br", "4a", 0.2085, 0.1202, 0.459], ["Br", "4a", 0.3612, 0.4671, 0.2256], ["Br", "4a", 0.3586, 0.0451, 0.2099], ["Br", "4a", 0.4885, 0.2428, 0.706]], "relaxed_in": "r²SCAN+rVV10", "starting_structure": "a guess, made by putting other elements into another crystal's structure, and relaxing or resizing it with learned potentials"}, "ground_state": {"method": "r²SCAN+rVV10", "program": "dft", "energy_above_hull_meV_per_atom": 0, "magnetic_order": "antiferromagnetic"}, "notes_on_the_results": {"notes": ["In 10²¹ V/m², Vzz comes out as +3.37 (asymmetry 0.68) at U. That isn't given as a value, since the f shell may be partly filled, and this calculation can't be relied on for which of its orbitals are filled.", "By Löwdin's projections, Br1's p orbital along the axis of Vzz holds 1.65 electrons, and the two across it 1.80 each on average; Br3's p orbital along the axis of Vzz holds 1.66 electrons, and the two across it 1.80 each on average; Br4's p orbital along the axis of Vzz holds 1.67 electrons, and the two across it 1.82 each on average. These counts move charge from anions to cations, so they compare only between sites with like neighbours, and to about 0.03 electron. In our tests an imbalance of under 0.2 electron followed the gradient poorly.", "The remaining notes are on the crystal's structure and ground state.", "The crystal's relaxation moved far from the starting structure.", "The crystal's strongest bonds, judged by their lengths, formed layers before its relaxation, and now form a three-dimensional network."]}, "run_times": {"this_property": ["r²SCAN+rVV10 single point with electric field gradients (32 atoms, 40 k-points, spin-polarised): 2.9 min on 16 vCPUs (Intel Xeon).", "r²SCAN+rVV10 single point (32 atoms, 40 k-points, spin-polarised): 4.7 min on 16 vCPUs (Intel Xeon).", "Together these used 2.0 vCPU-hours."]}}